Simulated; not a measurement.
{"formula": "MgHg2Se3", "space_group": "Imm2", "property": "point defect", "of": {"defect": "interstitial H"}, "method": {"name": "r²SCAN+rVV10 supercell at one k-point, searched from several starting structures in PBEsol, corrected for its size, and set against HSE06's band edges", "program": "VASP 6.6.1, with our DFT code for the band edges and the permittivity, and pydefect 0.10.1 for the correction", "known_error": "Hydrogen's levels were 0.07 eV from measured ones on average in eight semiconductors; formation energies were 0.5 eV off for Schottky and Frenkel pairs, nearly all in halides, and a like calculation of neutral oxygen vacancies was 0.8 eV off."}, "notes": ["Charges from +1 to −1 were calculated, in a supercell of 48 atoms whose images lie 10.5 Å apart. There, at one mean-value k-point, away from Γ, VASP relaxed twelve defect structures with PBEsol, and then, with r²SCAN+rVV10, the best at each charge that the defect held. A relaxation stops, often at its first step in the second functional, once it is predicted to gain under 4 meV more in the first or 8 meV in the second, and that gain is counted. One that runs out of steps may have up to 50 meV left. The size correction (after Kumagai and Oba) uses a static permittivity of 14.3 to 16.9 by axis, from our DFT code's perturbation theory with r²SCAN. That functional gives this crystal a direct gap of only 0.53 eV, so the permittivity is a rough one, from a coarse k-mesh that avoids the points of high symmetry.", "H₂ is taken as no richer than at 1000 K and 1 bar, and all else is at 0 K.", "Only its likeliest places were calculated, so a lower one may have been missed. Only the nearest neighbours are listed, so longer bonds may be left out."], "caution": "Some of these results are doubtful; see the notes after them.", "values": {"host_band_gap_eV": 0.97, "stable_charges": [1, 0], "transition_levels": [{"charges": "+1/0", "above_valence_band_eV": 0.96, "below_conduction_band_eV": 0.01, "kind": "shallow donor"}], "formation_energy_with_fermi_level_at_valence_band_top_eV": {"+1": 0.46, "0": 1.43}, "formation_energy_with_fermi_level_in_mid_gap_eV": 0.95, "growth_for_these_energies": {"favours_the_defect": "most", "chemical_potentials_from_elements_at_0_K_eV": {"H": -0.71}, "in_equilibrium_with": ["H₂ gas at 1000 K and 1 bar"]}}, "structure": {"cell": {"a": 4.314, "b": 12.865, "c": 6.041}, "sites": [["Mg", "2a", 0, 0, 0], ["Hg", "4d", 0, 0.3343, 0.0058], ["Se", "2b", 0, 0.5, 0.2712], ["Se", "4d", 0, 0.1619, 0.2479]], "relaxed_in": "r²SCAN+rVV10", "starting_structure": "a calculated one from the Alexandria database"}, "ground_state": {"method": "r²SCAN+rVV10", "program": "our DFT code", "energy_above_hull_meV_per_atom": 36, "magnetic_order": "none"}, "notes_on_the_results": {"notes": ["Aligned by the mean electrostatic potential, HSE06's valence-band top lies 0.26 eV below r²SCAN+rVV10's, and its conduction-band bottom 0.23 eV above r²SCAN+rVV10's, whose gap is 0.48 eV with the supercell's settings. These values leave out spin–orbit coupling, which narrows the ground state's gap by 0.08 eV. Unless it is said below, a deep level stays put while those edges move, so its depth changes by that edge's shift.", "The level (+1/0) is shallow: no deeper state of its electron was found by a search that began in PBEsol, and a hydrogen-like model with a calculated band mass of 0.091 free-electron masses binds it by under 0.01 eV.", "At a charge of +1, it has 1 Se at 1.49 Å, and one Hg atom has moved 0.8 Å away from it.", "With the Fermi level at the valence-band top, the formation energy is 3.43 eV at a charge of −1. By these runs that charge is never stable, and in a larger cell the defect may not keep it.", "The remaining notes are on the crystal's structure and ground state.", "In r²SCAN+rVV10, a gap as narrow as this crystal's is often half the real one, or less."]}, "run_times": {"this_property": ["Our DFT code, r²SCAN single point, 2 runs (6 atoms): 7 s (72 k-points) and 12 s (240 k-points) on 4 vCPUs (Intel Xeon 6975P-C).", "Our DFT code, r²SCAN single point with band energies, 2 runs (6 atoms, 135 k-points): 13 s (bands at 4 k-points) and 34 s (bands at 136 k-points) on 4 vCPUs.", "Our DFT code, HSE06 single point (6 atoms, 135 k-points): 59 s on 16 vCPUs (AMD EPYC).", "Our DFT code, r²SCAN single point with band energies (6 atoms, 135 k-points, bands at 4 k-points): 7 s on 4 vCPUs (AMD EPYC).", "Our DFT code, r²SCAN DFPT permittivity and Born charges with their ground state (6 atoms, 48 k-points): 3.3 min on 4 vCPUs (Intel Xeon 6975P-C).", "Our DFT code, r²SCAN DFPT Γ-point phonons with their ground state (6 atoms, 48 k-points): 7.2 min on 4 vCPUs (AMD EPYC).", "pydefect, finite-size charge corrections, 12 runs: 2 to 3 s each on 4 vCPUs (AMD EPYC), summing to 25 s.", "Its runs, timed or not, include those on the perfect crystal, and any on an element, but not those behind its hull of competing phases."]}}